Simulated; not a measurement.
{"formula": "Ag2Nb(S2)(P2S6)", "space_group": "Pnma", "property": "relaxed structure and ground state", "method": {"name": "r²SCAN+D4", "program": "dft", "in_general": "The crystal is relaxed with density functional theory in a plane-wave PAW code, using r²SCAN+D4, with spin. That is r²SCAN, a meta-GGA functional, with the D4 correction for dispersion forces. DFT starts from a learned potential's guess (PET-MAD or PET-OMat) where that lies near the starting structure, and from the starting structure too where the guess goes far. A few collinear magnetic orders are tried wherever a moment survives, and the relaxation keeps the starting symmetry unless such an order lowers it. All this is at 0 K, for perfectly ordered crystals, without zero-point energy, spin–orbit coupling or a Hubbard U. D4 adds an attraction between pairs of atoms, whose strength goes by their elements, their numbers of neighbours and their estimated charges, and a term for triples. For many elements the pairs' strength can change abruptly with the number of neighbours, which put steps of up to 40 meV per atom in the energies of their measured crystals as we scaled the cells. Such steps turned up with Be, Na, Mg, K, Ca, Cr, Mn, Fe, Co, Ni, Rb, Sr, Tc, Ru, Pd, In, Sn, Cs, Ba, Eu, Re, Os, Tl and Pb, though seldom with some of them. Smaller ones, of up to about 7 meV per atom, also turned up with some of the other elements, most often Mo and W."}, "values": {"volume_Å3_per_atom": 21.1, "density_g_per_cm3": 3.8, "formation_energy_eV_per_atom": -0.495, "band_gap_eV": 1.87, "least_direct_gap_eV": 1.92, "magnetic_order": "none"}, "structure": {"cell": {"a": 12.241, "b": 26.517, "c": 6.759}, "sites": [["Ag", "8d", 0.0805, 0.0534, 0.0047], ["Ag", "8d", 0.1546, 0.0407, 0.5395], ["Nb", "8d", 0.1367, 0.696, 0.9749], ["P", "8d", 0.1114, 0.6062, 0.3158], ["P", "8d", 0.1629, 0.6071, 0.6351], ["S", "4c", 0.0306, 0.25, 0.0505], ["S", "4c", 0.1958, 0.25, 0.5065], ["S", "4c", 0.2925, 0.25, 0.7478], ["S", "4c", 0.4358, 0.25, 0.2055], ["S", "8d", 0.0103, 0.6643, 0.26], ["S", "8d", 0.0243, 0.6219, 0.787], ["S", "8d", 0.0368, 0.5373, 0.2878], ["S", "8d", 0.2438, 0.5403, 0.6844], ["S", "8d", 0.2376, 0.166, 0.1848], ["S", "8d", 0.2479, 0.6212, 0.157]], "relaxed_in": "r²SCAN+D4", "starting_structure": "a measured one from the Crystallography Open Database", "before_relaxation": {"space_group": "Pnma", "cell": {"a": 12.219, "b": 26.372, "c": 6.752}, "sites": [["Ag", "8d", 0.0848, 0.0546, 0.0133], ["Ag", "8d", 0.1493, 0.0437, 0.5078], ["Nb", "8d", 0.1325, 0.6956, 0.9667], ["P", "8d", 0.1068, 0.6064, 0.3074], ["P", "8d", 0.1576, 0.6071, 0.6257], ["S", "4c", 0.0351, 0.25, 0.0604], ["S", "4c", 0.2002, 0.25, 0.4996], ["S", "4c", 0.2977, 0.25, 0.7404], ["S", "4c", 0.4388, 0.25, 0.1957], ["S", "8d", 0.005, 0.6645, 0.251], ["S", "8d", 0.0188, 0.6228, 0.7765], ["S", "8d", 0.0309, 0.5375, 0.2804], ["S", "8d", 0.2346, 0.5393, 0.6737], ["S", "8d", 0.2417, 0.1659, 0.1764], ["S", "8d", 0.2434, 0.6213, 0.1479]]}}, "measured": ["The calculation began from the structure of COD 1509676 (Wu and Bensch, Journal of Solid State Chemistry, 2008, doi:10.1016/j.jssc.2008.11.017)."], "notes_on_the_results": {"notes": ["Relaxed Ag₂Nb(S₂)(P₂S₆): space group Pnma, 104 atoms in the primitive cell, 21.10 Å³ per atom, 3.80 g/cm³", "Neighbours: Ag1 has 4 S (3 at 2.48 to 2.63 and 1 at 3.12 Å) and 1 Ag at 3.29 Å [AgS₄, with angles of 75, 97, 105 and 150°; 2 more S at 3.62 to 3.63 Å]. Ag2 has 5 S (4 at 2.57 to 2.70 and 1 at 3.04 Å) and 1 Ag at 3.29 Å. Nb has 8 S at 2.48 to 2.71 Å and 1 Nb at 2.87 Å. P1 and P2 have 3 S at 2.01 to 2.06 Å and 1 P at 2.25 Å. S1, S2, S3 and S4 have 1 S at 2.01 to 2.02 Å and 2 Nb at 2.48 to 2.51 Å. S5 and S9 have 1 P at 2.01 Å and 1 Nb at 2.61 to 2.62 Å (P–S–Nb 90 to 91°). S6 and S10 have 1 P at 2.02 Å, 1 Ag at 2.57 to 2.63 Å and 1 Nb at 2.70 to 2.71 Å. S7 has 1 P at 2.05 Å and 4 Ag (2 at 2.48 to 2.62 and 2 at 3.04 to 3.12 Å). S8 has 1 P at 2.06 Å and 3 Ag (1 at 2.49, 1 at 2.60 and 1 at 2.70 Å). The shortest Ag–P distance is 3.49 Å.", "DFT ends in this structure both from the starting structure and from a learned potential's guess.", "Formation energy: −0.495 eV per atom, from fcc Ag (space group Fm-3m), bcc Nb (space group Im-3m), black P (space group Cmce; measured enthalpies usually start from red P or else from white P, which lies higher) and orthorhombic S₈ (space group Fddd).", "Magnetism: no moments survive from a start with parallel spins.", "Band gap (r²SCAN+D4): 1.87 eV, indirect, from Γ to a point near k = (0, 0, 0.17). At their nearest, the two edges' k-points lie 0.15 Å⁻¹ apart. The least direct gap is 1.92 eV, at Γ. Here k is in the reciprocal axes of the conventional cell."]}, "run_times": {"this_calculation": ["The learned potential PET-MAD, first guess at the structure, which DFT may not use (104 atoms): 31 s on 4 vCPUs (AMD EPYC).", "r²SCAN+D4 single point, 3 runs (104 atoms): from 39 s (16 k-points) to 98 s (6 k-points, spin-polarised) on 16 vCPUs (AMD EPYC), summing to 3.9 min.", "r²SCAN+D4 relaxation, 2 runs (104 atoms, 6 k-points): 74 s (8 steps) and 2.2 min (12 steps) on 16 vCPUs (AMD EPYC).", "r²SCAN+D4 single point with band energies, 2 runs (104 atoms, 6 k-points): 59 s (bands at 20 k-points) and 3.7 min (bands at 25 k-points) on 16 vCPUs.", "Together these used 3.2 vCPU-hours."]}}